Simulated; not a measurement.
{"formula": "Pt2CuAl", "space_group": "P4/mmm", "property": "Seebeck coefficient against doping and temperature", "of": {"carriers": "holes"}, "method": {"name": "Boltzmann equation at a constant relaxation time, on r²SCAN's bands with spin–orbit coupling", "program": "The DFT code and BoltzTraP2 26.3.1", "known_error": "In our tests on six undoped semimetals at 300 K, it had the wrong sign in four, and missed the measured coefficients by 9 to 177 μV/K. In later tests with the DFT code on ScAs and WSi₂, whose bands overlap by over 1 eV, it had the right signs, and missed their small coefficients by up to 7 μV/K. Our only test on a doped crystal whose bands overlap by over 0.1 eV in r²SCAN was Cu₃SbSe₄, which is really a semiconductor, and there it missed measured coefficients by up to 340 μV/K."}, "notes": ["Each mass is that of one parabolic band with as many holes and the same conductivity or Seebeck coefficient. Those are of the holes alone, and count the undoped crystal's own among them.", "The values without an axis are for grains of all orientations side by side.", "While one sign of carrier conducts, the coefficient depends on how the relaxation time changes with energy, and not on its length. The second set of values has scattering in proportion to the density of states, which in doped crystals missed measurements by more, nearly always falling short, and sometimes had the wrong sign. Among undoped semimetals it had the measured sign in CoSi, NbP, NbAs, TaAs and ScAs, but on r²SCAN's bands not in Fe₂VAl.", "Doping only moves the Fermi level in the static crystal's bands, which is crude at 10²¹ per cm³. Phonon drag and polarons are left out, and whether the crystal can be so doped or so heated isn't calculated.", "The remaining notes are on the crystal's structure and ground state.", "A real form can lie above another if it is made at high pressure or temperature. DFT can also misrank two forms, as r²SCAN puts rutile above anatase, and hcp Co above bcc."], "caution": "Some of these results are doubtful; see the notes after them.", "structure": {"cell": {"a": 3.966, "c": 3.497}, "sites": [["Pt", "2e", 0, 0.5, 0.5], ["Cu", "1a", 0, 0, 0], ["Al", "1c", 0.5, 0.5, 0]], "relaxed_in": "r²SCAN", "starting_structure": "a calculated one from the Materials Project"}, "values": {"net_doping_per_cm3": [1e+18, 1e+19, 1e+20, 1e+21], "seebeck_coefficient_microvolt_per_K": {"300 K": [6, 6, 6, 6], "600 K": [10, 10, 10, 10], "900 K": [13, 13, 13, 13]}, "seebeck_coefficient_with_scattering_by_density_of_states_microvolt_per_K": {"300 K": [6, 6, 6, 3], "600 K": [11, 11, 11, 7], "900 K": [12, 12, 12, 8]}, "seebeck_coefficient_by_axis_microvolt_per_K": {"a": {"300 K": [9, 9, 9, 8], "600 K": [17, 17, 17, 16], "900 K": [22, 22, 22, 22]}, "c": {"300 K": [2, 2, 2, 2], "600 K": [3, 3, 3, 4], "900 K": [3, 3, 3, 4]}}, "conductivity_over_relaxation_time_1e18_per_ohm_m_s": {"300 K": [350, 350, 350, 370], "600 K": [350, 350, 350, 370], "900 K": [350, 350, 350, 370]}, "conductivity_over_relaxation_time_by_axis_1e18_per_ohm_m_s": {"a": {"300 K": [270, 270, 270, 290], "600 K": [270, 270, 270, 290], "900 K": [270, 270, 270, 290]}, "c": {"300 K": [500, 500, 500, 510], "600 K": [500, 510, 510, 510], "900 K": [510, 510, 510, 520]}}, "undoped_seebeck_coefficient_microvolt_per_K": {"300 K": 6, "600 K": 10, "900 K": 13}, "undoped_seebeck_coefficient_with_scattering_by_density_of_states_microvolt_per_K": {"300 K": 6, "600 K": 11, "900 K": 12}, "undoped_seebeck_coefficient_by_axis_microvolt_per_K": {"a": {"300 K": 9, "600 K": 17, "900 K": 22}, "c": {"300 K": 2, "600 K": 3, "900 K": 3}}, "undoped_conductivity_over_relaxation_time_1e18_per_ohm_m_s": {"300 K": 350, "600 K": 350, "900 K": 350}, "undoped_conductivity_over_relaxation_time_by_axis_1e18_per_ohm_m_s": {"a": {"300 K": 270, "600 K": 270, "900 K": 270}, "c": {"300 K": 500, "600 K": 500, "900 K": 510}}, "undoped_carriers_of_each_sign_per_cm3": {"300 K": 2e+21, "600 K": 2e+21, "900 K": 2.1e+21}, "fermi_level_below_the_valence_band_top_eV": {"300 K": [0.41, 0.41, 0.42, 0.49], "600 K": [0.41, 0.42, 0.42, 0.49], "900 K": [0.41, 0.42, 0.42, 0.49]}, "conductivity_mass_in_electron_masses": {"300 K": [0.24, 0.24, 0.24, 0.27], "600 K": [0.25, 0.25, 0.25, 0.28], "900 K": [0.26, 0.26, 0.26, 0.29]}, "seebeck_mass_in_electron_masses": {"300 K": [0.95, 0.95, 0.95, 0.91], "600 K": [0.97, 0.97, 0.96, 0.92], "900 K": [0.97, 0.97, 0.96, 0.92]}, "highest_power_factor_over_relaxation_time_1e10_W_per_m_K2_s": {"300 K": 1.2, "600 K": 3.9, "900 K": 6.6}, "doping_at_that_power_factor_per_cm3": {"300 K": 6e+20, "600 K": 6e+20, "900 K": 1e+21}, "seebeck_coefficient_at_that_power_factor_microvolt_per_K": {"300 K": 6, "600 K": 10, "900 K": 13}, "overlap_of_these_bands_eV": 1.04}, "ground_state": {"method": "r²SCAN", "program": "dft", "energy_above_hull_meV_per_atom": 12, "magnetic_order": "none"}, "notes_on_the_results": {"notes": ["The undoped crystal's own electrons and holes change the coefficient by 10 μV/K or more up to 10²¹ per cm³ at 300 K, up to 10²¹ at 600 K and up to 10²¹ at 900 K, and the second set's often at heavier doping and lower temperature too. Those values hang on the overlap, and on giving electrons and holes the same relaxation time.", "The bands have an overlap of 1.04 eV, against an overlap of 1.13 eV without spin–orbit coupling. A narrow gap or an overlap can change much with the method, and these results with it.", "Within 0.3 eV of their top, the valence bands have maxima at a point near k = (0.12, 0.13, 0.2) (8 valleys), at Z (one valley, 0.19 eV lower), at a point near k = (0, 0, 0.21) (2 valleys, 0.22 eV lower) and at a point near k = (0, 0, 0.17) (2 valleys, 0.24 eV lower). Here k is in the reciprocal axes of the conventional cell. Valleys with a barrier of under 15 meV between them count as one.", "BoltzTraP2 interpolated the bands from 852 k-points that symmetry leaves distinct, and misses further points in and around the overlap by about 3 meV.", "If the real crystal has a gap, even HSE06 may leave it too narrow or closed, since the structure was relaxed without one, which can move the bonds that set it.", "The undoped values hang on the overlap, and the coefficient above all on the assumption that electrons and holes have the same relaxation time.", "The highest power factor is sought among the dopings of 10¹⁷ to 10²¹ per cm³ that give the coefficient the carriers' own sign, and leave the Fermi level within 0.5 eV of the overlap. At 300, 600 and 900 K its coefficient is under 100 μV/K in size, so the carriers' own conduction of heat would leave a poor thermoelectric.", "The remaining notes are on the crystal's structure and ground state.", "The crystal lies 12 meV per atom above another structure of this formula, one from Alexandria in space group I4/mmm."]}, "run_times": {"this_property": ["r²SCAN+SOC single point with band energies, 4 runs (4 atoms, 896 k-points): from 11 s (bands at 289 k-points) to 15 s (bands at 262 k-points) on 16 vCPUs (AMD EPYC), summing to 52 s.", "BoltzTraP2, band interpolation and Boltzmann transport (4 atoms, 7 bands, 852 irreducible k-points): 53 s on 4 vCPUs (AMD EPYC).", "BoltzTraP2, band interpolation and search for valleys (4 atoms, 7 bands, 852 irreducible k-points): 50 s on 4 vCPUs (AMD EPYC).", "Together these used 21 vCPU-minutes."]}}